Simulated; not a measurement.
{"molecule": "Zr(NH2)2(NMe2)", "what": "How diamido(dimethylamido)zirconium ionises, takes up an electron and breaks into ions, in the gas", "formula": "C2H10N3Zr", "ligands": {"NH2": "amido", "NMe2": "dimethylamido"}, "about": "Each species is calculated as one molecule in vacuum, in its lowest form found. Molecules are chosen to fill series, and some have never been made.", "series": ["The ions of M(NH2)2(NMe2), in the gas", "The ions of Zr(NMe2)X2, in the gas", "The ions of Zr(NH2)2X, in the gas", "The ions of Zr(NH2)ₙ(NMe2), in the gas", "The ions of Zr(NH2)₃₋ₙ(NMe2)ₙ, in the gas", "The ions of Zr(NH2)2(NMe2)ₙ, in the gas", "Ions by the loss of NH2 from M(NH2)2(NMe2), in the gas", "Ions by the loss of X from Zr(NMe2)X2, in the gas", "Ions by the loss of NH2 from Zr(NH2)2X, in the gas", "Ions by the loss of NH2 from Zr(NH2)ₙ(NMe2), in the gas", "Ions by the loss of NH2 from Zr(NH2)₃₋ₙ(NMe2)ₙ, in the gas", "Ions by the loss of NH2 from Zr(NH2)2(NMe2)ₙ, in the gas", "Ions by the loss of NMe2 from M(NH2)2(NMe2), in the gas", "Ions by the loss of NMe2 from Zr(NMe2)X2, in the gas", "Ions by the loss of X from Zr(NH2)2X, in the gas", "Ions by the loss of NMe2 from Zr(NH2)ₙ(NMe2), in the gas", "Ions by the loss of NMe2 from Zr(NH2)₃₋ₙ(NMe2)ₙ, in the gas"], "method": {"program": "PySCF 2.15.1, with density fitting. Our own code converges most of its orbitals, by direct minimisation, moves the atoms, and does some of its sums in a faster order.", "structures": "Relaxed in ωB97X-D3(BJ) and def2-TZVP (def2-SVP on C and H past 12 atoms), with core potentials beyond Kr, and with diffuse s and p functions for an anion. Differences of its forces gave the harmonic vibrations. Hirshfeld's charges and spins rest on spherical, spin-restricted Hartree–Fock atoms in their ground configurations, with fractional fillings.", "search": "A neutral's shapes, conformers and spins were searched with the learned potential OrbMol-v2, and then with DFT. Each ion was relaxed in its likely spins, first in def2-SVP, from the neutral's structure, from forms that the potential proposed and, with up to 8 atoms, from stretched and bent ones. NMe2⁺ also started with a hydrogen moved on to the radical's N, O or S. An ion is given in the lowest form that any start reached, even if its bonds changed. Other isomers weren't searched for, and may lie lower.", "energies": "Differences of single points on those structures, with all electrons and scalar relativity (X2C), in x2c-TZVPPall with diffuse s, p and d functions (on H, x2c-TZVPall with a diffuse s). Each electronic state is the lowest found in ωB97X-D3(BJ), and the other methods start from it. Open shells are unrestricted, and so is a singlet where that was found to lower it. The main method is ωB97M-V, whose VV10 term is added after convergence, and B2GP-PLYP is a double hybrid. Each species has the spin that is lowest in ωB97M-V, unless all three other functionals put another lower. PBE0, and r²SCAN more so, tend to spread a hole or an extra electron too widely, which makes such ions too stable. An anion counts only if it holds its electron, in ωB97M-V and at its own structure, since the energy of one that doesn't depends on the basis.", "CCSD(T)": "On BHandHLYP's determinant of the same state, in x2c-QZVPPall with diffuse s to f functions (on H, x2c-TZVPPall with diffuse s and p). The empty orbitals are cut to the natural ones with fillings over about 10⁻⁴, and MP2 adds the rest. The valence is correlated, with the outer core of groups 1 to 12 and the filled d shell of groups 13 and 14. It isn't extrapolated to a complete basis.", "shared_terms": "Every method's value includes the same spin–orbit shift, from two-component X2C with Boettger's screening, in a split-valence basis, with 30% exact and 70% non-collinear Slater exchange, whose spin part is scaled where a transition metal's spin would otherwise change. In tests that scaling itself lowered a state by up to 0.14 eV (2% of an ionisation energy), and which states had it isn't recorded. The shift can also miss much of a degenerate level's lowering, which matters most in small radicals of heavy metals. Adiabatic values and thresholds are for 0 K, with the same unscaled zero-point energies. Vertical ones have none. An affinity is positive where the anion lies below the neutral.", "neutrals_whose_search_was_refined_in_PBE0-D3(BJ)_in_dft": ["Zr(NH2)2(NMe2)", "NH2", "NMe2"]}, "checks_against_measurements": ["On 24 measured vertical ionisation energies of transition metals' compounds (d⁰ and d¹⁰ halides and oxides, metallocenes and two carbonyls), ωB97M-V is off by a mean of 0.22 eV (2.3%), which passes the limit of 5% that was set beforehand, as do its trends. It had no case like this one, so this counts as unchecked.", "On 23 measured adiabatic ionisation energies of transition metals' compounds (small oxides, carbonyls, Cp compounds and three monofluorides), ωB97M-V is off by a mean of 0.22 eV (2.9%), which passes the limit of 5% that was set beforehand, as do its trends. It had no case like this one, so this counts as unchecked.", "On 36 measured adiabatic electron affinities of transition metals' compounds (mostly oxides and carbonyls, with only two halides), ωB97M-V is off by a mean of 0.20 eV (9.8%), which passes the limit of 12% that was set beforehand, as do its trends. It had no case like this one, so this counts as unchecked.", "On 14 measured vertical detachment energies (two thirds of them of metal halides' closed-shell anions), ωB97M-V is off by a mean of 0.13 eV (2.7%), but that is too few to judge. It gave no value for 1 more. Its mean signed error is -2.0%, and its largest is 0.22 eV. Its differences between related molecules are 17% off, and 5 of the 5 that are clearly not zero have the right sign. The other methods' mean errors are PBE0-D3(BJ) 11.1% on 14, r²SCAN-D4 15.0% on 14, B2GP-PLYP-D3(BJ) 5.4% on 14, CCSD(T) 1.2% on 14.", "On 16 measured thresholds of dissociative ionisation (of halomethanes, three hydrides and three carbonyls), ωB97M-V is off by a mean of 0.25 eV (2.1%), which passes the limit of 3% that was set beforehand, as do its trends. It had no case like this one, so this counts as unchecked.", "Vertical affinities and the other thresholds have no check of their own."], "check_of_the_search": "120 of these molecules, of up to 25 atoms, were drawn at random and calculated again from other starts, with twice the search. Of 63 main-group ones, 59 kept their ionisation energies and adiabatic affinity within 0.05 eV (about 0.5% of an ionisation energy), and in 1 a value changed by over 0.2 eV or only one search found the ion. Of 57 with a transition metal, 54 kept their ionisation energies and adiabatic affinity within 0.05 eV (about 0.5% of an ionisation energy), and in none a value changed by over 0.2 eV or only one search found the ion.", "check_in_a_second_code": "Psi4 1.11 repeated ωB97M-V's single points for 56 small molecules drawn at random, from its own first guess and with no search for the electronic state. Of 99 adiabatic ionisation energies and affinities, 88 agree within 0.02 eV (about 0.2% of an ionisation energy, or 1% of an affinity), and 9 differ by over 0.1 eV. In 8 of those Psi4's total energies are the higher, as they would be if it stopped in a higher state. The median difference is 0.3 meV. ", "doubts": ["Some of these results are doubtful; see the notes after them."], "ionisation": {"vertical_ionisation_energy": {"eV": {"ωB97M-V": 5.56, "PBE0-D3(BJ)": 5.57, "r²SCAN-D4": 5.56, "B2GP-PLYP-D3(BJ)": 5.52, "CCSD(T)": 5.61}, "agreement": "They agree on its sign, and span 0.09 eV (2% of ωB97M-V's).", "of_which_eV": {"spin–orbit": 0.0}}, "adiabatic_ionisation_energy": {"eV": {"ωB97M-V": 5.5, "PBE0-D3(BJ)": 5.5, "r²SCAN-D4": 5.53, "B2GP-PLYP-D3(BJ)": 5.48, "CCSD(T)": 5.57}, "agreement": "They agree on its sign, and span 0.09 eV (2% of ωB97M-V's).", "of_which_eV": {"zero-point": 0.07, "spin–orbit": 0.0}}, "the_ion's_relaxation_from_the_neutral's_structure_in_ωB97M-V_eV": -0.13, "the_orbital_that_is_emptied_in_ωB97M-V": {"percent_on": {"Zr 4d": 64, "Zr 5s": 32}, "rms_radius_Å": 1.7, "without_that_electron_it_is_a": "singlet"}}, "attachment": {"adiabatic_electron_affinity": {"eV": {"ωB97M-V": 0.1, "PBE0-D3(BJ)": 0.03, "r²SCAN-D4": 0.01, "B2GP-PLYP-D3(BJ)": 0.2, "CCSD(T)": 0.31}, "agreement": "They leave its sign open, as one is within 0.05 eV of zero, and span 0.30 eV (300% of ωB97M-V's).", "of_which_eV": {"zero-point": 0.08, "spin–orbit": 0.0}}, "anion's_vertical_detachment_energy": {"eV": {"ωB97M-V": 0.3, "PBE0-D3(BJ)": 0.25, "r²SCAN-D4": 0.22, "B2GP-PLYP-D3(BJ)": 0.4, "CCSD(T)": 0.51}, "agreement": "They agree on its sign, and span 0.29 eV (97% of ωB97M-V's).", "of_which_eV": {"spin–orbit": 0.0}}, "the_extra_electron's_orbital_in_the_relaxed_anion_in_ωB97M-V": {"percent_on": {"Zr 4d": 46, "Zr 5s": 40, "beyond the free atoms' filled and partly filled shells": 10}, "rms_radius_Å": 2.5, "without_that_electron_it_is_a": "doublet"}, "notes": ["At the neutral's structure, Zr(NH2)2(NMe2)⁻ isn't bound in these calculations, so no vertical affinity is given."]}, "breaking": {"a_threshold_is": "The least energy that an electron has to bring, for two parts at rest in their lowest forms. An ion can appear later than that, since no barrier or rate of breaking is calculated, and attachment happens only at the molecule's resonances, which aren't calculated either. A negative threshold means that the step gives out energy. To break a bond into neutrals or an ion pair, an electron usually has to excite the molecule first, which can take several eV more than the energy given. Only the breaks that are listed were calculated, and another, such as one within a ligand or the loss of H2 or HX, may need less.", "breaks": [{"parts": [{"species": "Zr(NH2)(NMe2)", "name": "amido(dimethylamido)zirconium", "spins": {"Zr(NH2)(NMe2)": "singlet", "Zr(NH2)(NMe2)⁺": "doublet", "Zr(NH2)(NMe2)⁻": "doublet"}, "in_ωB97M-V_eV": {"adiabatic ionisation energy": 5.67, "adiabatic electron affinity": 0.45}}, {"species": "NH2", "name": "amino radical", "spins": {"NH2": "doublet", "NH2⁺": "triplet", "NH2⁻": "singlet"}, "in_ωB97M-V_eV": {"adiabatic ionisation energy": 11.11, "adiabatic electron affinity": 0.67}}], "thresholds": [{"bond dissociation energy at 0 K": "Zr(NH2)2(NMe2) → Zr(NH2)(NMe2) + NH2", "eV": {"ωB97M-V": 4.49, "PBE0-D3(BJ)": 4.44, "r²SCAN-D4": 4.38, "B2GP-PLYP-D3(BJ)": 4.55, "CCSD(T)": 4.51}, "agreement": "They agree on its sign, and span 0.17 eV (4% of ωB97M-V's).", "of_which_eV": {"zero-point": -0.13, "spin–orbit": 0.0}}, {"dissociative ionisation": "e⁻ + Zr(NH2)2(NMe2) → Zr(NH2)(NMe2)⁺ + NH2 + 2 e⁻", "eV": {"ωB97M-V": 10.15, "PBE0-D3(BJ)": 10.04, "r²SCAN-D4": 9.98, "B2GP-PLYP-D3(BJ)": 10.12, "CCSD(T)": 10.21}, "agreement": "They agree on its sign, and span 0.23 eV (2% of ωB97M-V's).", "of_which_eV": {"zero-point": -0.12, "spin–orbit": 0.0}, "dissociation_energy_of_Zr(NH2)2(NMe2)⁺_into_these_in_ωB97M-V_eV": 4.65}, {"dissociative ionisation": "e⁻ + Zr(NH2)2(NMe2) → Zr(NH2)(NMe2) + NH2⁺ + 2 e⁻", "eV": {"ωB97M-V": 15.59, "PBE0-D3(BJ)": 15.53, "r²SCAN-D4": 15.47, "B2GP-PLYP-D3(BJ)": 15.63, "CCSD(T)": 15.64}, "agreement": "They agree on its sign, and span 0.17 eV (1% of ωB97M-V's).", "of_which_eV": {"zero-point": -0.19, "spin–orbit": 0.0}, "dissociation_energy_of_Zr(NH2)2(NMe2)⁺_into_these_in_ωB97M-V_eV": 10.09}, {"dissociative attachment": "e⁻ + Zr(NH2)2(NMe2) → Zr(NH2)(NMe2)⁻ + NH2", "eV": {"ωB97M-V": 4.03, "PBE0-D3(BJ)": 4.01, "r²SCAN-D4": 4.0, "B2GP-PLYP-D3(BJ)": 4.11, "CCSD(T)": 3.95}, "agreement": "They agree on its sign, and span 0.16 eV (4% of ωB97M-V's).", "of_which_eV": {"zero-point": -0.19, "spin–orbit": 0.0}, "dissociation_energy_of_Zr(NH2)2(NMe2)⁻_into_these_in_ωB97M-V_eV": 4.13}, {"dissociative attachment": "e⁻ + Zr(NH2)2(NMe2) → Zr(NH2)(NMe2) + NH2⁻", "eV": {"ωB97M-V": 3.82, "PBE0-D3(BJ)": 3.9, "r²SCAN-D4": 3.85, "B2GP-PLYP-D3(BJ)": 3.91, "CCSD(T)": 3.79}, "agreement": "They agree on its sign, and span 0.12 eV (3% of ωB97M-V's).", "of_which_eV": {"zero-point": -0.14, "spin–orbit": 0.0}, "dissociation_energy_of_Zr(NH2)2(NMe2)⁻_into_these_in_ωB97M-V_eV": 3.91}, {"ion pair": "e⁻ + Zr(NH2)2(NMe2) → Zr(NH2)(NMe2)⁺ + NH2⁻ + e⁻", "eV": {"ωB97M-V": 9.48, "PBE0-D3(BJ)": 9.5, "r²SCAN-D4": 9.45, "B2GP-PLYP-D3(BJ)": 9.47, "CCSD(T)": 9.49}, "agreement": "They agree on its sign, and span 0.05 eV (1% of ωB97M-V's).", "of_which_eV": {"zero-point": -0.13, "spin–orbit": 0.0}}]}, {"parts": [{"species": "Zr(NH2)2", "name": "diamidozirconium", "spins": {"Zr(NH2)2": "singlet", "Zr(NH2)2⁺": "doublet", "Zr(NH2)2⁻": "doublet"}, "in_ωB97M-V_eV": {"adiabatic ionisation energy": 5.98, "adiabatic electron affinity": 0.49}}, {"species": "NMe2", "name": "dimethylaminyl radical", "spins": {"NMe2": "doublet", "NMe2⁺": "singlet", "NMe2⁻": "singlet"}, "in_ωB97M-V_eV": {"adiabatic ionisation energy, to NMe2⁺ (rearranged)": 5.76, "adiabatic electron affinity": 0.47}, "notes": ["NMe2⁺ has 1 stretched or broken C–H bond (1.97 Å) and 1 new N–H contact at a bonding distance (1.02 Å).", "In the search's def2-SVP, the lowest form with the neutral's bonds is a triplet 3.2 eV higher, which may not be a minimum."]}], "thresholds": [{"bond dissociation energy at 0 K": "Zr(NH2)2(NMe2) → Zr(NH2)2 + NMe2", "eV": {"ωB97M-V": 3.95, "PBE0-D3(BJ)": 3.95, "r²SCAN-D4": 3.89, "B2GP-PLYP-D3(BJ)": 4.15, "CCSD(T)": 4.12}, "agreement": "They agree on its sign, and span 0.26 eV (7% of ωB97M-V's).", "of_which_eV": {"zero-point": -0.11, "spin–orbit": -0.02}}, {"dissociative ionisation": "e⁻ + Zr(NH2)2(NMe2) → Zr(NH2)2⁺ + NMe2 + 2 e⁻", "eV": {"ωB97M-V": 9.93, "PBE0-D3(BJ)": 9.87, "r²SCAN-D4": 9.81, "B2GP-PLYP-D3(BJ)": 10.06, "CCSD(T)": 10.16}, "agreement": "They agree on its sign, and span 0.35 eV (4% of ωB97M-V's).", "of_which_eV": {"zero-point": -0.08, "spin–orbit": 0.0}, "dissociation_energy_of_Zr(NH2)2(NMe2)⁺_into_these_in_ωB97M-V_eV": 4.43}, {"dissociative ionisation": "e⁻ + Zr(NH2)2(NMe2) → Zr(NH2)2 + NMe2⁺ (rearranged) + 2 e⁻", "eV": {"ωB97M-V": 9.71, "PBE0-D3(BJ)": 9.84, "r²SCAN-D4": 9.88, "B2GP-PLYP-D3(BJ)": 9.88, "CCSD(T)": 9.85}, "agreement": "They agree on its sign, and span 0.17 eV (2% of ωB97M-V's).", "of_which_eV": {"zero-point": 0.04, "spin–orbit": -0.02}, "dissociation_energy_of_Zr(NH2)2(NMe2)⁺_into_these_in_ωB97M-V_eV": 4.21}, {"dissociative attachment": "e⁻ + Zr(NH2)2(NMe2) → Zr(NH2)2⁻ + NMe2", "eV": {"ωB97M-V": 3.46, "PBE0-D3(BJ)": 3.5, "r²SCAN-D4": 3.48, "B2GP-PLYP-D3(BJ)": 3.64, "CCSD(T)": 3.49}, "agreement": "They agree on its sign, and span 0.18 eV (5% of ωB97M-V's).", "of_which_eV": {"zero-point": -0.16, "spin–orbit": 0.0}, "dissociation_energy_of_Zr(NH2)2(NMe2)⁻_into_these_in_ωB97M-V_eV": 3.56}, {"dissociative attachment": "e⁻ + Zr(NH2)2(NMe2) → Zr(NH2)2 + NMe2⁻", "eV": {"ωB97M-V": 3.49, "PBE0-D3(BJ)": 3.55, "r²SCAN-D4": 3.49, "B2GP-PLYP-D3(BJ)": 3.69, "CCSD(T)": 3.6}, "agreement": "They agree on its sign, and span 0.20 eV (6% of ωB97M-V's).", "of_which_eV": {"zero-point": -0.18, "spin–orbit": -0.02}, "dissociation_energy_of_Zr(NH2)2(NMe2)⁻_into_these_in_ωB97M-V_eV": 3.59}, {"ion pair": "e⁻ + Zr(NH2)2(NMe2) → Zr(NH2)2⁻ + NMe2⁺ (rearranged) + e⁻", "eV": {"ωB97M-V": 9.22, "PBE0-D3(BJ)": 9.38, "r²SCAN-D4": 9.47, "B2GP-PLYP-D3(BJ)": 9.37, "CCSD(T)": 9.23}, "agreement": "They agree on its sign, and span 0.25 eV (3% of ωB97M-V's).", "of_which_eV": {"zero-point": -0.01, "spin–orbit": 0.0}}]}], "notes": ["In ωB97M-V the lowest dissociative ionisation here is e⁻ + Zr(NH2)2(NMe2) → Zr(NH2)2 + NMe2⁺ (rearranged) + 2 e⁻, at 9.71 eV. Another is lower in r²SCAN-D4.", "Of the thresholds given, the lowest whose ion keeps its own bonds is e⁻ + Zr(NH2)2(NMe2) → Zr(NH2)2⁺ + NMe2 + 2 e⁻, at 9.93 eV.", "In ωB97M-V the lowest dissociative attachment here is e⁻ + Zr(NH2)2(NMe2) → Zr(NH2)2⁻ + NMe2, at 3.46 eV. It's the lowest in the other methods too."]}, "structures": [{"species": "Zr(NH2)2(NMe2)", "spin": "doublet", "⟨S²⟩_in_ωB97M-V": 0.75, "in_ωB97X-D3(BJ)": {"parts": [{"part": "Zr", "count": 1, "Hirshfeld_charge_e": 0.54, "Hirshfeld_spin": 0.95}, {"part": "NH2", "count": 2, "distances_Å": {"Zr–N": 2.05}, "Hirshfeld_charge_e": -0.2, "Hirshfeld_spin": 0.01}, {"part": "NMe2", "count": 1, "distances_Å": {"Zr–N": 2.027}, "Hirshfeld_charge_e": -0.13, "Hirshfeld_spin": 0.02}], "angles_degrees": {"N–Zr–N": [120]}, "zero_point_energy_eV": 3.534, "atoms_Å": "Zr 0.000 0.000 0.000; N 1.808 0.109 -0.961; H 2.041 -0.279 -1.867; H 2.636 0.572 -0.607; N -0.251 0.919 1.815; H -1.098 0.950 2.370; H 0.462 1.432 2.321; C -1.431 -1.691 -2.121; N -1.536 -1.020 -0.842; C -2.839 -1.146 -0.224; H -1.612 -2.780 -2.032; H -2.149 -1.288 -2.861; H -0.418 -1.561 -2.541; H -2.857 -0.616 0.745; H -3.640 -0.711 -0.852; H -3.102 -2.203 -0.025"}}, {"species": "Zr(NH2)2(NMe2)⁺", "spin": "singlet", "spins_relaxed": ["singlet", "triplet"], "starts_relaxed": {"by the learned potential": 34, "by DFT": 3}, "in_ωB97X-D3(BJ)": {"parts": [{"part": "Zr", "count": 1, "Hirshfeld_charge_e": 1.05}, {"part": "NH2", "count": 2, "distances_Å": {"Zr–N": 1.995}, "Hirshfeld_charge_e": -0.07}, {"part": "NMe2", "count": 1, "distances_Å": {"Zr–N": 1.962}, "Hirshfeld_charge_e": 0.09}], "angles_degrees": {"N–Zr–N": [118, 119]}, "zero_point_energy_eV": 3.608, "atoms_Å": "Zr 0.000 0.000 0.000; N 1.283 -1.188 -0.960; H 1.730 -0.969 -1.847; H 1.630 -2.093 -0.657; N -0.187 1.881 -0.638; H 0.188 2.242 -1.512; H -0.640 2.652 -0.157; C -0.119 -1.688 2.492; N -0.465 -0.416 1.860; C -1.175 0.525 2.723; H -1.024 -2.214 2.837; H 0.403 -2.345 1.774; H 0.550 -1.531 3.353; H -0.561 0.800 3.597; H -2.124 0.092 3.081; H -1.411 1.452 2.172"}}, {"species": "Zr(NH2)2(NMe2)⁻", "spin": "singlet", "spins_relaxed": ["singlet", "triplet"], "electronic_energies_of_other_low_spins_over_this_one_eV": {"triplet": {"ωB97M-V": 0.56, "PBE0-D3(BJ)": 0.44, "r²SCAN-D4": 0.38, "B2GP-PLYP-D3(BJ)": 0.72}}, "starts_relaxed": {"by the learned potential": 60, "by DFT": 5}, "in_ωB97X-D3(BJ)": {"parts": [{"part": "Zr", "count": 1, "Hirshfeld_charge_e": 0.03}, {"part": "NH2", "count": 2, "distances_Å": {"Zr–N": 2.073}, "Hirshfeld_charge_e": -0.33}, {"part": "NMe2", "count": 1, "distances_Å": {"Zr–N": 2.072}, "Hirshfeld_charge_e": -0.37}], "angles_degrees": {"N–Zr–N": [113, 128]}, "zero_point_energy_eV": 3.453, "atoms_Å": "Zr 0.000 0.000 0.000; N 1.683 -0.350 -1.158; H 2.631 -0.653 -0.989; H 1.670 0.224 -2.005; N -0.085 0.675 1.960; H 0.500 0.580 2.777; H -0.608 1.552 2.034; C -1.691 -1.980 -1.725; N -1.628 -1.164 -0.537; C -2.829 -1.264 0.255; H -1.827 -3.059 -1.485; H -2.533 -1.687 -2.391; H -0.759 -1.888 -2.306; H -2.750 -0.637 1.158; H -3.731 -0.932 -0.306; H -3.022 -2.308 0.593"}}], "notes_on_the_results": {"doubts": ["The methods disagree on the spin of Zr(NH2)(NMe2): the triplet is lower in PBE0-D3(BJ) and r²SCAN-D4, by up to 0.04 eV. The relaxed Zr(NH2)(NMe2) is taken as the singlet in every method.", "In ωB97M-V, Zr(NH2)(NMe2) is a mixture of spins (⟨S²⟩ is 0.56, against 0.00 for a pure singlet), and no energy is corrected for that.", "In the reference determinant of B2GP-PLYP-D3(BJ), Zr(NH2)(NMe2)⁻ is a mixture of spins (⟨S²⟩ is 0.98, against 0.75 for a pure doublet), which makes B2GP-PLYP-D3(BJ) less sure.", "The methods disagree on the spin of Zr(NH2)2: the triplet is lower in PBE0-D3(BJ) and r²SCAN-D4, by up to 0.05 eV. The relaxed Zr(NH2)2 is taken as the singlet in every method.", "In ωB97M-V, Zr(NH2)2 is a mixture of spins (⟨S²⟩ is 0.58, against 0.00 for a pure singlet), and no energy is corrected for that.", "In the reference determinant of B2GP-PLYP-D3(BJ), Zr(NH2)2⁻ is a mixture of spins (⟨S²⟩ is 0.95, against 0.75 for a pure doublet), which makes B2GP-PLYP-D3(BJ) less sure."]}, "run_times": ["ωB97X-D3(BJ) relaxations of a neutral species, with its vibrations, and its single points in four functionals and with spin–orbit coupling, and its ions at that structure, its Hartree–Fock orbitals and its dipole in small fields, in PySCF, 2 runs (13 to 16 atoms): 971 to 1,166 s each on 8 vCPUs (AMD EPYC).", "CCSD(T) in a quadruple-zeta basis, in PySCF, 11 runs (13 to 16 atoms): 515 to 5,174 s each on 16 vCPUs (AMD EPYC, Intel Xeon).", "search over the ions' shapes, conformers and spins, with the learned potential OrbMol-v2, 5 runs (3 to 16 atoms): 16 to 130 s each on 4 vCPUs (AMD EPYC).", "ωB97X-D3(BJ) relaxations of a cation, with its vibrations, and its single points in four functionals and with spin–orbit coupling, in PySCF, 2 runs (13 to 16 atoms): 519 to 674 s each on 8 vCPUs (AMD EPYC, Intel Xeon).", "ωB97X-D3(BJ) relaxations of an anion, with its vibrations, and its single points in four functionals and with spin–orbit coupling, in PySCF, 2 runs (13 to 16 atoms): 982 to 1,024 s each on 8 vCPUs (AMD EPYC).", "search over shapes, conformers and spins, with the learned potential OrbMol-v2, 2 runs (7 to 13 atoms): 53 to 55 s each on 4 vCPUs (AMD EPYC).", "ωB97X-D3(BJ) relaxations of a neutral species, with its vibrations, and its single points in four functionals and with spin–orbit coupling, and its ions at that structure, its Hartree–Fock orbitals and its dipole in small fields, in PySCF, 3 runs (3 to 9 atoms): 36 to 627 s each on 4 vCPUs (AMD EPYC, Intel Xeon).", "CCSD(T) in a quadruple-zeta basis, in PySCF, 6 runs (3 to 9 atoms): 9 to 250 s each on 4 vCPUs (AMD EPYC, Intel Xeon).", "ωB97X-D3(BJ) relaxations of a cation, with its vibrations, and its single points in four functionals and with spin–orbit coupling, in PySCF, 3 runs (3 to 9 atoms): 22 to 471 s each on 4 vCPUs (AMD EPYC, Intel Xeon).", "ωB97X-D3(BJ) relaxations of an anion, with its vibrations, and its single points in four functionals and with spin–orbit coupling, in PySCF, 3 runs (3 to 9 atoms): 26 to 704 s each on 4 vCPUs (AMD EPYC, Intel Xeon).", "CCSD(T) in a quadruple-zeta basis, in PySCF, 3 runs (7 atoms): 209 to 862 s each on 8 vCPUs (AMD EPYC)."]}